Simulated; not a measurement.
{"formula": "HfPd2Pt", "space_group": "I4/mmm", "property": "optical response and colour of a metal", "method": {"name": "r²SCAN", "program": "dft", "known_error": "In our tests on 21 metals, its reflectance near 633 nm missed the measured one by 4 percentage points in the median, but by 19 to 28 in copper, TiN and AuAl₂, and in an earlier test by 38 in VN."}, "notes": ["The spectrum is that of independent particles, without local fields or spin–orbit coupling. The free electrons' damping isn't calculated, but taken as 0.1 eV. The transitions between bands are smeared by 0.1 eV, and their lifetimes, which would smooth peaks and dips, are left out.", "A reflectance is a flat surface's at normal incidence, and the colour is that of its mirror reflection in daylight. They and ε are means over polarisations. The film is free-standing and has that mean ε, and the sunlight is AM1.5G. The sphere is far smaller than the wavelength, and a value for a range is a mean over photon energy. The dip is the lowest clear local minimum from 390 to 750 nm, and its place is only rough.", "The lowest plasmon is taken as the first energy at which ε₁ rises through zero with an ε₂ under 2, or under 5 if that zero is sharp. The strongest peak of energy loss can lie far higher. Over 8 eV ε₁ often grazes zero, so the plasmon can be many eV wide, and another zero could have counted. Its energy hasn't been tested against measurement."], "values": {"unscreened_plasma_energy_of_free_electrons_eV": 4.42, "least_unscreened_plasma_energy_over_polarisations_eV": 3.96, "polarisation_of_plasmon_and_onset": "along c", "lowest_plasmon_eV": 10.25, "interband_onset_eV": null, "reflectance_percent": {"450 nm": 53, "550 nm": 47, "633 nm": 45, "650 nm": 45}, "permittivity_at_633_nm": {"ε1": 14, "ε2": 15}, "dip_in_reflectance": {"wavelength_nm": 720, "reflectance_percent": 45}, "interband_ε2": {"0.5 eV": 27, "0.75 eV": 20, "1 eV": 18, "1.25 eV": 17, "1.5 eV": 14, "2 eV": 15, "3 eV": 18, "5 eV": 12}, "colour_CIELAB": {"L*": 75, "a*": 0, "b*": -5, "C*": 5}, "sunlight_absorbed_by_an_opaque_piece_percent": 50, "daylight_through_a_10_nm_film_percent": 22, "width_of_hyperbolic_range_eV": 0.0, "absorption_of_a_small_sphere_in_water_um2_per_um3": {"400 to 700 nm": 9.0, "700 to 1350 nm": 5.6}, "mean_interband_ε2_from_800_to_2500_nm": 19}, "structure": {"cell": {"a": 3.974, "c": 8.106}, "sites": [["Hf", "2a", 0, 0, 0], ["Pd", "4d", 0, 0.5, 0.25], ["Pt", "2b", 0, 0, 0.5]], "relaxed_in": "r²SCAN", "starting_structure": "a calculated one from the Alexandria database"}, "ground_state": {"method": "r²SCAN", "program": "dft", "energy_above_hull_meV_per_atom": 77, "magnetic_order": "none"}, "notes_on_the_results": {"notes": ["The free electrons' plasma energy is 4.42 eV (4.0 across c and 5.2 along c). The plasmon is given for light polarised along c, where the crystal conducts best. That polarisation's ε₁ first rises through zero at 1.16 eV, but with an ε₂ of 24 that is too damped to count as a plasmon. The lowest zero that is sharp, or has little loss, is the plasmon at 10.25 eV.", "Up to 8 eV, the mean ε₂ of the transitions between bands has local peaks of 27 at 0.5 eV, 25 at 2.7 eV and 26 at 3.6 eV. For light polarised along c, the ε₂ of the transitions between bands is already over 1 at 0.3 eV, the lowest energy that is looked at, so no onset is given. A clear window, in which it stays under 1 just above the plasmon, is looked for only where the plasmon lies under 5 eV.", "At 633 nm, depending on the polarisation, it reflects 46% across c and 44% along c, a contrast of 3 points by the unrounded values.", "The absorption of a small sphere of it in water has no strong, clear peak between 0.5 and 5 eV, but rises to 44 μm² per μm³ by 5 eV. The sphere's plasmon needs ε₁ near −3.5 and a small ε₂.", "From 3.85 eV to 4.50 eV, ε₁ is negative for one polarisation and positive for another, and that is the widest of several such stretches. But to count as hyperbolic it has to be larger in size than ε₂ in both, and no such range is 0.05 eV wide. Within that stretch it comes nearest at 4.19 eV, where ε is −5.8 + 14i across c and 6.1 + 15i along c.", "The remaining notes are on the crystal's structure and ground state.", "The crystal lies 77 meV per atom above another structure of this formula, one from Alexandria in space group P4/mmm."]}, "run_times": {"this_property": ["r²SCAN single point with independent-particle optics (4 atoms, 972 k-points, 486-point k-mesh for the optics, 81 bands, k·p interpolation between the k-points): 75 s on 4 vCPUs (Intel Xeon)."]}}